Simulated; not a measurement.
{"property": "core-level binding energies and their shifts (XPS)", "surface": "bare GaAs(110)", "species": "EtOH (ethanol), adsorbed whole. Its O is bonded to 1 Ga of the surface.", "structure_from": "r²SCAN+rVV10 in our DFT code relaxed it, after a search with a learned potential. It's the lowest structure found in which the adsorbate stays whole, and its reactions, which may lead lower, weren't searched for. In that functional it lies at -1.10 eV from the clean slab and the free adsorbate.", "series": ["Core levels after adsorption of water and the alcohols, ROH, on bare GaAs(110), changing the group R", "Core levels after adsorption of ethyl compounds, EtX, on bare GaAs(110), changing the head group X", "Core levels after adsorption of EtOH on the bare (110) faces of zinc-blende semiconductors, changing the compound"], "slab": "The slab was cut from the bulk crystal, with 5 atomic layers and a bare, relaxed back. The lowest 2 are held. Here its cell has 30 Ga, 30 As, 2 C, O and 6 H in all, on 1.35 nm², which makes 0.74 of the added species per nm².", "definition": "A binding energy is the energy that takes one electron out of that atom's core shell, with the other electrons relaxed and the nuclei held, as in the main line of an X-ray photoelectron spectrum (XPS). It counts from the clean face's vacuum level, with the substrate's own lines held where they are on the clean face, as spectra are aligned in practice. A measured spectrum counts from the sample's Fermi level, and so lies several eV lower, so it's the distances between the lines here, the substrate's included, that compare with one. A shift is this line less the other, so that a positive one is a higher binding energy. Its initial-state part is the change in the depth of the shell's Kohn–Sham level without a hole, and its final-state part is the rest, which is negative where the hole is better screened. Satellites, multiplets and vibrations are left out.", "method": "Plane-wave PAW DFT in VASP 6.6.1, in r²SCAN, HSE06 and PBEsol, all on that one structure, with a cutoff of 450 eV, real-space projectors, Gaussian smearing of 0.05 eV, a shifted 2×2 mesh, and the Coulomb kernel cut off across the vacuum. The PAW files are Ga_d, As_GW, C, O and H. Each energy is the difference of two self-consistent total energies, with and without the hole (ΔSCF). The hole is spherical and has no spin, and the rest of the core is frozen. The runs have no spin. The electron leaves the slab. Our own classical correction turns the thin slab, with a hole in every cell, into a thick solid with one hole. It treats the hole as a charge in a layered dielectric (after Komsa and Pasquarello, Phys. Rev. Lett. 110, 095505, 2013), whose permittivity is the slab's own answer to a field in r²SCAN. With a hole the bands' fillings are held, with few or no empty bands, so VASP's warnings of too few bands and of their order are expected. The energy is minimised until a step gains under 3 meV, or for at most 16 steps (twice, if those still gain over 30), in PBEsol from the ground state's orbitals, and then in each other functional from the last one's. That aims at the state which grows out of the ground state, though where the hole pulls an empty level down, electrons can drift into it. HSE06 took one point of that mesh, plus r²SCAN's change from there to the whole mesh. Charges are Bader's, from critic2, and count the hole's own. They're only a rough guide to a shift, since a hole makes its atom's basin swell, and the border between two atoms of one element moves easily. So a species' gain of Bader electrons overstates what the hole draws from the slab, most of all where its atom is bonded to the surface. A bond here is a distance within about 0.4 Å of the sum of two covalent radii.", "scale": "The calculation gives only differences, so each functional is made to match one measured line of each element, which no shift depends on: O 1s at 539.9 eV in H2O gas (as given by Ozaki et al., 2016); C 1s at 290.84 eV in CH4 gas (as given by Wang and Chong, 2025); Ga 2p3/2 at 1116.4 eV from the Fermi level in gallium (as given by the X-Ray Data Booklet), with HSE06 made to match r²SCAN on GaMe3 gas instead; As 3d5/2 at 41.7 eV from the Fermi level in arsenic (as given by the X-Ray Data Booklet), with HSE06 made to match r²SCAN on AsH3 gas instead. ", "known_errors": "Our lab check was on bare and ended faces of Si, Ge, diamond and SiC, small organic molecules on Si and Ge, and bare III–V faces. r²SCAN missed 31 measured shifts between two lines of one element in one sample by 0.12 eV on average, or 25% of their mean size (HSE06 by 0.12 eV and PBEsol by 0.14 eV), and by 0.6 at most, and had the right sign in 24 of the 25 of 0.2 eV or more. It missed 6 distances between lines of unlike elements by 0.17 eV on average, or 0.06% (HSE06 by 0.16 eV and PBEsol by 0.24 eV), and by 0.3 at most. In a change of those from one species or surface to another it missed by 0.23 eV, or 25% of the changes' mean size. That met our own marks. It had no case like this one, with such a species on this sort of substrate, so these values' errors may be larger. The scale of Ga and As is set in a metallic crystal, and carries over to other materials less well. On such scales r²SCAN's binding energies of gases were off from measurements by -0.1 to +0.1 eV for Sn, -1.2 to -0.3 eV for Ti, -1.1 to -0.3 eV for Cr, +0.3 to +0.4 eV for Fe and +0.2 to +0.9 eV for Co (at most 0.3%), and no other element was tested. A distance between such a line and another element's has that error too, and shifts between like compounds should be surer. On the molecules by which we chose the PAW files, r²SCAN's shifts differed on average from those of all-electron PySCF, whose whole core relaxes, by 0.03 eV for O (2%; 8 molecules; 0.05 eV in the final-state part alone), 0.05 eV for C (1%; 10 molecules; 0.03 eV in the final-state part alone), 0.04 eV for Ga (2%; 4 molecules; 0.29 eV in the final-state part alone) and 0.07 eV for As (3%; 3 molecules; 0.03 eV in the final-state part alone). In tests on a few insulators and semiconductors, a line moved by 0.03 eV on average and 0.16 at most with the holes twice as far apart, at the same coverage (21 holes, in PBEsol); by 0.03 eV on average and 0.10 at most with a thicker slab (9 holes, in PBEsol); by 0.01 eV on average and 0.08 at most with a finer k-mesh (15 holes, in PBEsol); by 0.03 eV on average and 0.13 at most with a cutoff of 600 eV and exact projectors (9 holes, in r²SCAN). Between our thin slabs of one compound, the distance of the substrate's own lines from each other varies by up to about 0.4 eV (0.7 in SrTiO₃). No shift of a surface species from a free molecule was checked against measurements, and such a one also has the error of the face's vacuum level. The lines are for this coverage, and include the field of the species in the other cells. In three PBEsol tests outside metals, a quarter of the coverage moved a line by 0.14 to 0.37 eV, or 14 to 27% of the species' change to the vacuum level. A line also depends on its structure: bonds 0.02 Å shorter moved one molecule's Hf 4f by 0.22 eV.", "substrate": {"about": "Its own lines are of a hole on one atom near the clean slab's middle, which is only 4 Å under its outermost atoms, moved by their initial-state shifts to the mean of that element's atoms there.", "binding_energy_eV": {"Ga 2p3/2": {"r²SCAN": 1121.82, "HSE06": 1121.84, "PBEsol": 1121.66}, "As 3d5/2": {"r²SCAN": 45.7, "HSE06": 45.74, "PBEsol": 45.76}}, "electronic_permittivity_in_the_slab's_middle_in_r²SCAN": 12.2, "change_of_the_vacuum_level_from_the_clean_face's_in_r²SCAN_eV": -0.62}, "lines": [{"line": "O 1s", "atom": "O1", "which_is": "O in EtOH, bonded to H and C, and to Ga of the surface", "atoms_like_it_with_itself": 1, "bond_lengths_ang": {"H": [0.98], "C": [1.45], "surface Ga": [2.08]}, "height_over_the_clean_face's_outermost_heavy_atom_ang": 1.0, "binding_energy_eV": {"r²SCAN": 538.41, "HSE06": 538.4, "PBEsol": 538.36}, "shifts": [{"from": "free EtOH's O bonded to H and C", "eV": {"r²SCAN": -0.36, "HSE06": -0.36, "PBEsol": -0.47}, "initial-state_part_in_r²SCAN_eV": 2.39, "final-state_part_in_r²SCAN_eV": -2.75}], "in_r²SCAN": {"bader_charge_without_and_with_the_hole_e": [-1.21, -0.77], "species'_gain_of_bader_electrons_with_the_hole": 0.27, "correction_for_the_hole's_images_already_included_eV": 2.37}}, {"line": "C 1s", "atom": "C2", "which_is": "C in EtOH, bonded to 2 H, O and C", "atoms_like_it_with_itself": 1, "bond_lengths_ang": {"H": [1.09, 1.09], "O": [1.45], "C": [1.51]}, "height_over_the_clean_face's_outermost_heavy_atom_ang": 2.4, "doubt": "Its energy was slow to settle, probably as electrons drifted into a level that the hole pulls down. So every functional's value may include some or all of that transfer, and a measured line may be split, or lie higher. ", "binding_energy_eV": {"r²SCAN": 291.95, "HSE06": 292.0, "PBEsol": 291.85}, "shifts": [{"from": "free EtOH's C bonded to 2 H, O and C", "eV": {"r²SCAN": -0.39, "HSE06": -0.38, "PBEsol": -0.51}, "initial-state_part_in_r²SCAN_eV": 1.42, "final-state_part_in_r²SCAN_eV": -1.81}], "in_r²SCAN": {"bader_charge_without_and_with_the_hole_e": [0.45, -0.61], "species'_gain_of_bader_electrons_with_the_hole": 0.18, "correction_for_the_hole's_images_already_included_eV": 2.6}}, {"line": "C 1s", "atom": "C3", "which_is": "C in EtOH, bonded to 3 H and C", "atoms_like_it_with_itself": 1, "bond_lengths_ang": {"H": [1.09, 1.09, 1.09], "C": [1.51]}, "height_over_the_clean_face's_outermost_heavy_atom_ang": 3.3, "binding_energy_eV": {"r²SCAN": 290.44, "HSE06": 290.43, "PBEsol": 290.38}, "shifts": [{"from": "free EtOH's C bonded to 3 H and C", "eV": {"r²SCAN": -0.3, "HSE06": -0.32, "PBEsol": -0.39}, "initial-state_part_in_r²SCAN_eV": 1.16, "final-state_part_in_r²SCAN_eV": -1.46}], "in_r²SCAN": {"bader_charge_without_and_with_the_hole_e": [-0.01, -1.12], "species'_gain_of_bader_electrons_with_the_hole": 0.13, "correction_for_the_hole's_images_already_included_eV": 2.8}}, {"line": "Ga 2p3/2", "atom": "Ga4", "which_is": "surface Ga bonded to 3 As, and to O of the species", "atoms_like_it_with_itself": 1, "bond_lengths_ang": {"As": [2.43, 2.45, 2.45], "species O": [2.08]}, "height_over_the_clean_face's_outermost_heavy_atom_ang": -0.5, "binding_energy_eV": {"r²SCAN": 1122.0, "HSE06": 1122.02, "PBEsol": 1121.82}, "shifts": [{"from": "the substrate's own line", "eV": {"r²SCAN": 0.18, "HSE06": 0.19, "PBEsol": 0.16}, "initial-state_part_in_r²SCAN_eV": -0.19, "final-state_part_in_r²SCAN_eV": 0.37}], "in_r²SCAN": {"bader_charge_without_and_with_the_hole_e": [0.85, 0.82], "correction_for_the_hole's_images_already_included_eV": 2.11}}], "agreement_of_the_functionals": {"shifts_whose_sign_they_agree_on": 4, "shifts_whose_sign_they_disagree_on": 0, "their_mean_span": "0.09 eV, or 30% of the shifts' mean size"}, "clean_face's_top_atoms'_binding_energies_in_r²SCAN_eV": ["Ga bonded to 3 As, 0.7 Å deep: 1122.11"], "structure": {"about": "In Å, with z along the outward normal. The atoms with lines are numbered, and the rest of the species and the slab's nearest atoms follow.", "cell_ang": [[11.98, 0.0, 0.0], [0.0, 11.295, 0.0], [0.0, 0.0, 23.0]], "atoms": ["O1 0.00 0.00 0.00", "C2 -0.25 0.36 1.39", "C3 0.16 -0.77 2.29", "Ga4 0.09 1.43 -1.51", "H 1.21 -1.01 2.16", "H -0.43 -1.67 2.09", "H -0.01 -0.49 3.33", "H -1.31 0.62 1.49", "H 0.34 1.26 1.55", "H -0.55 -0.78 -0.24", "As 0.12 -0.22 -3.29", "As 2.08 2.75 -1.00", "As -1.89 2.79 -1.02", "As -1.85 -2.86 -1.06", "Ga -1.86 -1.64 -3.23", "As 2.13 -2.86 -1.03"]}, "run_times": ["the ground state of a slab in VASP, in PBEsol and then r²SCAN, with its answer to a field (69 atoms): 659 s on 16 vCPUs (Intel Xeon).", "the ground state of a slab in VASP, in PBEsol and then r²SCAN and then HSE06 (69 atoms): 828 s on 16 vCPUs (Intel Xeon).", "a core hole of a slab in VASP, in PBEsol and then r²SCAN, 4 runs (69 atoms): 407 to 531 s each on 16 vCPUs (AMD EPYC).", "a core hole of a slab in VASP, in PBEsol and then r²SCAN and then HSE06, 4 runs (69 atoms): 708 to 856 s each on 16 vCPUs (AMD EPYC, Intel Xeon)."]}